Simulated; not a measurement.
{"formula": "La2Cu2O2TeSe", "space_group": "P4mm", "property": "electronic permittivity and Born charges", "method": {"name": "HSE06 perturbation theory, with the ions held, on the structure from r²SCAN", "program": "dft", "known_error": "In our tests of HSE06 on 19 crystals without moments, the electronic permittivity was typically 2% from the measured one, and at worst 35% too low."}, "notes": ["The indices and the reflectance, at normal incidence, hold well below the gap and above the vibrations, and the polarisability is by Clausius and Mossotti's relation. A single permittivity is a mean over directions, and the single index and the reflectance follow from the mean electronic permittivity. The principal indices are listed lowest first, and the birefringence is their spread.", "Tensors have x along a and y in the plane of a and b, and a Born tensor is that of the atom at its site's listed position, with a row for each direction of the field. An element's sites are numbered in the structure's order.", "The structure's stability wasn't tested in HSE06.", "The values leave out spin–orbit coupling.", "The remaining notes are on the crystal's structure and ground state.", "r²SCAN binds monovalent Cu in oxides too weakly against divalent Cu and the metal, by about 0.1 eV for each Cu atom in our test against measurement. So it makes Cu₂O unstable against CuO and Cu, though the real one is stable.", "r²SCAN puts Cu's and Ag's filled d levels too high, so such a compound's gap is typically 0.6 to 1.1 eV too narrow, and can close.", "With spin–orbit coupling a gap in r²SCAN is usually too narrow, so it needn't be nearer the real one than the gap without."], "values": {"electronic_permittivity": 6.86, "refractive_index": 2.62, "principal_refractive_indices": [2.495, 2.679, 2.679], "birefringence": 0.184, "reflectance_below_the_gap": 0.2, "electronic_polarisability_Å3_per_formula_unit": 24.4, "electronic_permittivity_tensor": [[7.17, 0, 0], [0, 7.17, 0], [0, 0, 6.22]], "born_charges_e": [{"site": "La1", "mean": 4.73, "tensor": [[4.61, 0, 0], [0, 4.61, 0], [0, 0, 4.97]]}, {"site": "La2", "mean": 4.6, "tensor": [[4.51, 0, 0], [0, 4.51, 0], [0, 0, 4.76]]}, {"site": "Cu", "mean": 0.83, "tensor": [[0.88, 0, 0], [0, 1.06, 0], [0, 0, 0.54]]}, {"site": "O", "mean": -3.28, "tensor": [[-3.07, 0, 0], [0, -3.17, 0], [0, 0, -3.61]]}, {"site": "Te", "mean": -2.09, "tensor": [[-2.25, 0, 0], [0, -2.25, 0], [0, 0, -1.76]]}, {"site": "Se", "mean": -2.33, "tensor": [[-2.57, 0, 0], [0, -2.57, 0], [0, 0, -1.83]]}]}, "structure": {"cell": {"a": 4.117, "c": 9.111}, "sites": [["La", "1a", 0, 0, 0], ["La", "1b", 0.5, 0.5, 0.2658], ["Cu", "2c", 0.5, 0, 0.6597], ["O", "2c", 0.5, 0, 0.134], ["Te", "1a", 0, 0, 0.4768], ["Se", "1b", 0.5, 0.5, 0.8172]], "relaxed_in": "r²SCAN", "starting_structure": "a calculated one from the Open Quantum Materials Database"}, "ground_state": {"method": "r²SCAN", "program": "dft", "energy_above_hull_meV_per_atom": 9, "magnetic_order": "none"}, "run_times": {"this_property": ["HSE06 single point (8 atoms, 32 k-points): 11 s on 16 vCPUs (AMD EPYC).", "HSE06 DFPT permittivity and Born charges with their ground state (8 atoms, 32 k-points, 400-point k-mesh for the field's response in a reduced basis, 864-point k-mesh for the sum of the electric susceptibility, 18-point k-mesh for the exact exchange in that response): 9.4 min on 32 vCPUs (AMD EPYC).", "Together these used 5.1 vCPU-hours."]}}